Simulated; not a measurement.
{"material": "amorphous SiO₂/largely crystalline HfO₂ with an oxide layer of 75% W and 25% Ge", "family": "dipole layers between amorphous silica and largely crystalline hafnia", "design": {"dopant": "W", "codopant": "Ge", "share": 25}, "added_cations_1e14_per_cm2": {"Ge": 1.81, "W": 5.44}, "method": "Learned potentials made this structure. NEP89 quenched the two films, and PET-MAD relaxed them, and then, with every mass set to 25 u, melted the middle of the stack at 5000 K, held it at 3200 K for 4.5 ps, cooled it to 1400 K in 9 ps and then to 100 K, and relaxed it. r²SCAN at 500 eV (PAW, Γ point, dipole correction) then relaxed it for up to 12 steps, towards 0.12 eV/Å. Atoms tagged 0 stayed where the potentials put them, and those tagged 2 moved as one body. The undoped stacks' and crystalline oxides' values were calculated beforehand in the DFT code, with the same PAW files. A threshold shift is the vacuum step of a blank, which is the same stack with a layer of HfO₂, less this stack's.", "check_against_measurements": "This method missed its check: for six elements, differences between mean shifts were 0.32 V off, where 0.25 was allowed and predicting no change gives 0.44. That supports a large change's direction, and not its size. The other quantities are unchecked. No measured shift was compared for Ge. No measured shift was compared for W.", "limits": "There is no silicon channel, gate metal or fixed charge, and the layer was put at the interface by hand. The potentials have no explicit long-range electrostatics. PET-MAD's energies favour large dipoles more than r²SCAN's do, so it probably exaggerates differences between layers. The slab's free faces can set its gap. The melt's height is fixed by an assumed volume for each oxide, which the added thickness mostly repeats.", "note": "This is one small glass. Its step scatters from glass to glass by 0.6 to 1.2 V, depending on the layer, so only the mean of many is a prediction. A state's shares are as the DFT code divides it among the atoms, and another division would give other shares.", "zero_of_the_shifts": "The blank only adds HfO₂ to HfO₂, which should shift nothing, yet its vacuum step lies 0.26 ± 0.05 V from that of the stack with no layer, for an unknown cause. So the zero of these shifts is unsure by about that much, and those from the blank were mostly more negative than the measured ones.", "threshold_shift_of_all_cells_V": {"mean": -0.291, "standard_error": 0.09, "cells": 120, "mean_from_the_stack_with_no_layer": -0.028}, "r2SCAN": {"vacuum_step_hafnia_less_silica_eV": -1.756, "slab_gap_eV": 3.028, "highest_filled_state_shares": {"O": 0.95, "Si": 0.0, "Hf": 0.02, "W": 0.02, "Ge": 0.01}, "lowest_empty_state_shares": {"O": 0.38, "Si": 0.0, "Hf": 0.05, "W": 0.56, "Ge": 0.0}, "threshold_shift_V": 0.758, "largest_force_left_eV_per_angstrom": 0.111, "dopants": {"Ge": {"effective_coordination_number": 4.14, "oxygen_bond_angstrom": 1.781, "share_of_its_oxygens_on_Si": 0.11, "share_of_its_oxygens_on_Hf": 0.67}, "W": {"effective_coordination_number": 4.58, "oxygen_bond_angstrom": 1.836, "share_of_its_oxygens_on_Si": 0.11, "share_of_its_oxygens_on_Hf": 0.59}}, "Si_O_Si_bridges": 46, "oxygens_on_one_Si": 4, "O_O_bonds": 0}, "structure_from_the_learned_potentials": {"cell_angstrom": [10.5, 10.5, 31.0], "elements": "O O Si Si Si Si O Si O O O Si O O O O O O O O Si Si Si Si O O O O O O O Si O O O O O O Si O Si O O O Si Si Si Si O O Si Si Si O O O Si O O O O O O Si Si Si O O O O O O Hf O O O Hf O Hf O O Hf Hf O Hf O O O O Hf O Hf Hf O O O O O O O O O O O O O O O O Hf O O Hf Hf O Hf O O O O Hf Hf Hf O Hf Hf Hf Hf O O O O O O Hf O O O O Hf Hf O O Hf W O Ge O O O W O O O W W O O O O O O O Ge O W O O O O W O O O", "tags": "010000111110011101010010010000100010011011011011111011111011000100110000112111222221222122211122112221212111111212222112121212211211222112112121111111111111111111111111111111", "positions_angstrom": [[1.488, 1.186, 7.291], [3.504, 1.173, 10.536], [5.208, 3.607, 6.635], [2.001, 6.512, 8.856], [0.108, 1.765, 7.985], [2.524, 10.424, 7.065], [9.032, 2.517, 11.253], [6.641, 0.455, 12.609], [2.717, 3.483, 11.364], [3.296, 1.709, 13.193], [5.12, 10.384, 12.652], [10.142, 4.735, 8.285], [2.964, 9.984, 8.584], [8.22, 8.43, 11.153], [4.827, 9.386, 10.259], [7.494, 9.744, 13.331], [0.076, 7.246, 5.492], [7.109, 4.5, 14.009], [6.92, 10.474, 6.504], [5.934, 7.909, 12.23], [5.449, 0.636, 6.837], [6.545, 5.991, 6.777], [3.812, 4.625, 11.689], [3.738, 6.014, 6.5], [5.057, 3.62, 8.251], [6.8, 3.954, 10.3], [7.717, 6.801, 6.021], [5.443, 2.107, 6.158], [2.614, 6.814, 5.667], [1.752, 9.341, 6.133], [2.109, 7.145, 10.325], [5.653, 4.68, 9.315], [9.348, 0.839, 7.476], [1.266, 7.563, 7.86], [3.397, 8.461, 12.213], [9.539, 5.99, 7.465], [3.376, 6.123, 8.085], [6.519, 2.166, 16.881], [8.369, 3.953, 10.783], [9.103, 8.836, 6.606], [4.826, 9.02, 11.826], [0.423, 1.942, 9.523], [10.342, 3.314, 7.505], [9.637, 0.021, 10.556], [5.965, 3.408, 13.697], [9.23, 7.217, 6.421], [2.63, 1.906, 11.724], [7.484, 8.261, 12.602], [4.506, 5.188, 10.329], [9.156, 4.486, 9.509], [10.244, 1.478, 10.899], [4.172, 0.146, 9.463], [2.397, 7.252, 11.91], [6.601, 1.953, 13.256], [8.663, 4.962, 12.018], [1.379, 1.78, 15.3], [8.346, 5.431, 13.532], [7.96, 9.428, 8.701], [1.062, 1.45, 11.854], [7.132, 0.362, 11.028], [6.523, 4.466, 6.209], [3.907, 4.44, 6.072], [3.986, 0.092, 6.318], [8.196, 9.814, 10.3], [1.427, 7.761, 6.243], [8.323, 10.082, 7.274], [4.987, 3.994, 12.572], [3.029, 5.848, 12.407], [5.176, 6.732, 6.31], [1.083, 5.178, 8.896], [6.45, 5.825, 8.427], [5.37, 0.556, 8.457], [5.802, 9.336, 20.194], [4.021, 10.472, 19.984], [7.501, 4.194, 23.686], [9.288, 2.775, 21.38], [7.336, 6.666, 21.408], [7.684, 0.199, 19.941], [7.502, 7.975, 25.065], [0.506, 6.728, 23.484], [4.002, 4.2, 23.696], [5.752, 5.311, 23.969], [4.0, 7.978, 25.071], [2.292, 5.624, 21.939], [5.752, 0.067, 23.978], [0.502, 4.199, 23.695], [9.251, 1.429, 25.458], [5.831, 0.21, 21.806], [2.251, 1.434, 25.465], [4.001, 2.73, 25.089], [5.752, 1.431, 25.456], [0.691, 1.738, 21.133], [9.285, 4.186, 19.886], [5.638, 7.906, 21.699], [2.252, 9.126, 25.502], [2.252, 3.879, 25.509], [4.538, 7.764, 19.527], [4.739, 2.342, 18.744], [9.248, 3.874, 25.507], [0.504, 9.453, 23.686], [3.994, 1.481, 23.502], [2.219, 7.634, 20.387], [2.25, 6.684, 25.449], [5.674, 4.61, 17.744], [7.5, 1.476, 23.5], [8.931, 0.981, 17.693], [1.969, 0.993, 17.951], [5.693, 5.397, 21.762], [4.093, 1.176, 16.018], [5.737, 4.048, 19.866], [5.65, 2.706, 21.388], [3.99, 6.729, 23.485], [0.65, 6.599, 21.356], [0.503, 7.976, 25.07], [5.754, 9.122, 25.497], [2.252, 0.072, 23.983], [7.502, 9.449, 23.679], [0.517, 5.375, 19.766], [9.265, 5.657, 21.729], [4.0, 9.453, 23.686], [2.131, 4.147, 18.945], [0.501, 2.729, 25.09], [3.929, 1.44, 21.345], [9.253, 6.679, 25.437], [7.495, 1.64, 21.398], [9.252, 5.31, 23.969], [2.251, 5.316, 23.974], [4.042, 6.616, 21.24], [3.192, 3.556, 17.266], [5.755, 3.876, 25.508], [0.387, 2.919, 19.326], [10.097, 8.33, 21.22], [5.75, 6.682, 25.436], [0.503, 1.481, 23.503], [7.502, 2.727, 25.086], [2.19, 0.513, 21.914], [9.104, 0.207, 21.884], [9.25, 9.12, 25.495], [3.893, 4.92, 19.952], [0.289, 1.218, 16.905], [9.253, 0.066, 23.978], [9.762, 2.846, 15.989], [7.5, 6.723, 23.482], [3.862, 0.464, 17.958], [4.965, 3.231, 16.91], [3.518, 9.016, 17.488], [2.845, 1.094, 14.767], [6.001, 10.424, 18.254], [2.848, 6.1, 17.996], [7.428, 5.226, 19.969], [0.806, 9.024, 14.186], [8.07, 7.04, 13.473], [5.076, 3.458, 15.066], [2.482, 2.731, 20.65], [2.684, 7.755, 18.518], [9.622, 8.269, 16.762], [9.486, 5.183, 14.666], [8.137, 8.788, 16.125], [10.186, 10.026, 13.409], [8.784, 4.27, 17.91], [1.14, 7.762, 12.808], [7.678, 8.297, 20.322], [9.35, 8.966, 18.532], [7.292, 1.208, 18.182], [0.206, 9.872, 16.063], [9.799, 4.559, 16.453], [1.049, 8.064, 17.926], [0.12, 7.644, 15.193], [0.913, 4.657, 17.12], [9.329, 6.519, 17.007], [9.303, 9.598, 20.233], [0.199, 0.226, 19.908], [2.425, 9.851, 14.465], [7.399, 2.611, 19.479]]}, "structure_after_r2SCAN": {"cell_angstrom": [10.5, 10.5, 31.0], "elements": "O O Si Si Si Si O Si O O O Si O O O O O O O O Si Si Si Si O O O O O O O Si O O O O O O Si O Si O O O Si Si Si Si O O Si Si Si O O O Si O O O O O O Si Si Si O O O O O O Hf O O O Hf O Hf O O Hf Hf O Hf O O O O Hf O Hf Hf O O O O O O O O O O O O O O O O Hf O O Hf Hf O Hf O O O O Hf Hf Hf O Hf Hf Hf Hf O O O O O O Hf O O O O Hf Hf O O Hf W O Ge O O O W O O O W W O O O O O O O Ge O W O O O O W O O O", "tags": "010000111110011101010010010000100010011011011011111011111011000100110000112111222221222122211122112221212111111212222112121212211211222112112121111111111111111111111111111111", "positions_angstrom": [[1.488, 1.186, 7.291], [3.489, 1.146, 10.553], [5.208, 3.607, 6.635], [2.001, 6.512, 8.856], [0.108, 1.765, 7.985], [2.524, 10.424, 7.065], [8.968, 2.426, 11.18], [6.613, 0.321, 12.614], [2.611, 3.418, 11.347], [3.13, 1.578, 13.211], [5.079, 10.293, 12.653], [10.142, 4.735, 8.285], [2.964, 9.984, 8.584], [8.219, 8.334, 11.144], [4.784, 9.357, 10.249], [7.425, 9.589, 13.336], [0.076, 7.246, 5.492], [6.915, 4.418, 13.952], [6.92, 10.474, 6.504], [5.894, 7.811, 12.144], [5.449, 0.636, 6.837], [6.545, 5.991, 6.777], [3.772, 4.504, 11.648], [3.738, 6.014, 6.5], [5.057, 3.62, 8.251], [6.776, 3.891, 10.249], [7.717, 6.801, 6.021], [5.443, 2.107, 6.158], [2.614, 6.814, 5.667], [1.752, 9.341, 6.133], [2.136, 7.09, 10.338], [5.653, 4.68, 9.315], [9.348, 0.839, 7.476], [1.266, 7.563, 7.86], [3.368, 8.377, 12.23], [9.539, 5.99, 7.465], [3.376, 6.123, 8.085], [6.189, 1.581, 16.767], [8.334, 3.871, 10.722], [9.103, 8.836, 6.606], [4.784, 8.943, 11.803], [0.412, 1.905, 9.526], [10.342, 3.314, 7.505], [9.63, -0.062, 10.537], [5.877, 3.23, 13.632], [9.23, 7.217, 6.421], [2.548, 1.836, 11.711], [7.437, 8.127, 12.569], [4.488, 5.134, 10.332], [9.147, 4.462, 9.495], [10.199, 1.406, 10.869], [4.172, 0.146, 9.463], [2.416, 7.134, 11.923], [6.616, 1.821, 13.25], [8.578, 4.844, 11.978], [1.046, 1.413, 15.263], [8.219, 5.263, 13.481], [7.96, 9.428, 8.701], [0.989, 1.358, 11.851], [7.118, 0.248, 11.044], [6.523, 4.466, 6.209], [3.907, 4.44, 6.072], [3.986, 0.092, 6.318], [8.191, 9.729, 10.304], [1.427, 7.761, 6.243], [8.323, 10.082, 7.274], [4.911, 3.728, 12.465], [3.074, 5.743, 12.417], [5.176, 6.732, 6.31], [1.083, 5.178, 8.896], [6.45, 5.825, 8.427], [5.37, 0.556, 8.457], [5.406, 8.639, 20.033], [3.658, 9.829, 19.792], [7.105, 3.449, 23.52], [8.92, 2.037, 21.218], [6.949, 5.957, 21.248], [7.301, -0.479, 19.785], [7.106, 7.23, 24.899], [0.11, 5.983, 23.317], [3.605, 3.455, 23.529], [5.356, 4.566, 23.803], [3.603, 7.233, 24.905], [1.91, 4.893, 21.787], [5.356, -0.678, 23.812], [0.105, 3.454, 23.529], [8.855, 0.684, 25.292], [5.435, -0.517, 21.646], [1.854, 0.689, 25.299], [3.605, 1.985, 24.923], [5.355, 0.686, 25.289], [0.292, 0.988, 20.951], [8.886, 3.463, 19.714], [5.241, 7.192, 21.525], [1.855, 8.381, 25.336], [1.855, 3.134, 25.342], [4.12, 7.12, 19.374], [4.355, 1.756, 18.609], [8.852, 3.129, 25.341], [0.108, 8.708, 23.519], [3.598, 0.736, 23.336], [1.829, 6.912, 20.248], [1.854, 5.939, 25.282], [5.401, 4.012, 17.685], [7.104, 0.731, 23.334], [8.585, 0.386, 17.544], [1.703, 0.581, 17.843], [5.29, 4.689, 21.597], [3.814, 0.817, 15.918], [5.338, 3.367, 19.73], [5.267, 1.985, 21.244], [3.593, 5.984, 23.319], [0.269, 5.846, 21.182], [0.107, 7.231, 24.904], [5.357, 8.377, 25.331], [1.855, -0.673, 23.817], [7.105, 8.704, 23.513], [0.184, 4.573, 19.634], [8.883, 4.919, 21.564], [3.603, 8.708, 23.519], [1.777, 3.371, 18.767], [0.105, 1.984, 24.924], [3.534, 0.746, 21.185], [8.856, 5.934, 25.271], [7.107, 0.939, 21.245], [8.855, 4.565, 23.803], [1.855, 4.571, 23.808], [3.626, 5.913, 21.072], [2.931, 3.083, 17.066], [5.358, 3.131, 25.342], [-0.052, 2.139, 19.064], [9.693, 7.565, 21.004], [5.353, 5.937, 25.27], [0.107, 0.736, 23.336], [7.105, 1.982, 24.92], [1.802, -0.209, 21.736], [8.724, -0.53, 21.724], [8.854, 8.374, 25.329], [3.479, 4.246, 19.774], [-0.052, 0.8, 16.869], [8.857, -0.679, 23.812], [9.297, 2.32, 15.774], [7.103, 5.978, 23.315], [3.543, -0.119, 17.779], [4.682, 2.698, 16.744], [3.106, 8.448, 17.343], [2.546, 0.85, 14.683], [5.643, 9.794, 18.074], [2.462, 5.531, 17.78], [7.05, 4.522, 19.845], [0.627, 8.715, 14.185], [7.994, 6.877, 13.43], [4.951, 3.155, 14.972], [2.054, 2.023, 20.496], [2.303, 7.147, 18.37], [9.35, 7.728, 16.582], [9.343, 4.791, 14.551], [7.893, 8.289, 15.917], [10.041, 9.685, 13.33], [8.433, 3.752, 17.759], [1.124, 7.522, 12.811], [7.272, 7.608, 20.173], [8.902, 8.337, 18.36], [6.942, 0.565, 18.023], [-0.03, 9.428, 16.031], [9.46, 4.004, 16.299], [0.647, 7.509, 17.849], [-0.084, 7.229, 15.052], [0.564, 3.925, 16.999], [9.019, 5.982, 16.798], [8.898, 8.883, 20.075], [-0.172, -0.522, 19.727], [2.226, 9.596, 14.416], [7.045, 1.949, 19.343]]}, "run_times": ["melt and quench of 2 cells with the learned potential PET-MAD, 64 runs (174 atoms): 2,269 to 6,109 s each on 4 vCPUs (AMD EPYC, Intel Xeon).", "r²SCAN relaxation, 127 runs (174 atoms): 127 to 1,361 s each on 16 vCPUs (AMD EPYC, Intel Xeon).", "HSE06 single point, 4 runs (174 atoms): 421 to 807 s each on 16 vCPUs (AMD EPYC, Intel Xeon)."]}